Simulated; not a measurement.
{"property": "formation energy and charge levels of a defect in a 2D semiconductor or insulator", "host": "monolayer WSe₂ (2H)", "formula": "WSe2", "defect": "Fe on a site of W beside an adatom of H", "symbol": "Fe_W–H_ad", "series": ["Atoms on a site of W, beside an adatom of H, in monolayer WSe₂, with what is put in changing", "Monolayers with Fe on the site of a cation beside H as an adatom, with the host changing"], "method": "Plane-wave PAW DFT in our DFT code, on a free-standing monolayer that repeats only in its plane, with no symmetry and no vibrations. r²SCAN+rVV10 made 136 rough relaxations in a cell of 48 sites at one k-point, from different sites, remade bonds, random moves and net spins, and from the lowest neutral shapes among 120 relaxations in the learned potential PET-MAD and in another. r²SCAN+rVV10 relaxed the lowest few at each charge in the main cell of 108 sites at Γ, and HSE06, which has no dispersion here, relaxed the lowest few of those, and each charge's shape at the next. r²SCAN+rVV10 also tried HSE06's lowest. rev-vdW-DF2 relaxed only r²SCAN+rVV10's lowest, or failing that HSE06's. Each of these three functionals has its own lattice, which is held. Forces were brought under 0.025 eV/Å. The charges from −2 to +2 were tried. The screened hybrid is a single point on HSE06's structure. It is r²SCAN with a share of exact exchange that follows the sheet's calculated screening, from 6% at short range to 100% at long range. Spin–orbit coupling is only in the values that name it, which are single points with any moment along the normal. Each listed charge's lowest state in the main cell was tested by our DFT code's search for lower electronic states. A charged cell is corrected to a lone defect by our own form of the dielectric-slab correction (after Komsa and others, Phys. Rev. X 4, 031044), with r²SCAN+rVV10's static polarisabilities and the far atoms' potentials.", "lab_check_and_known_error": "This kind missed its lab check for levels, sites and ionisation energies, and passed it for the type of doping. The levels were measured by tunnelling in Mo and W dichalcogenides on substrates, while these sheets are free, and are themselves uncertain by 0.1 to 0.35 eV. With spin–orbit shifts added, HSE06's one-electron levels missed 21 measured depths by 0.30 eV on average (14% of the gap, against a mark of 10%), mostly by being shallower, and ordered 87% of clearly different pairs rightly. Its charge transition levels missed 12 by 0.29 eV (15%), the screened hybrid's by 0.27 (14%), and both ordered only 55% rightly. HSE06 had the measured type of doping in 24 of 26 cases, and the site, shape or spin in 10 of 14, some of them measured on thicker crystals, and two hosts' ionisation energies missed by 3% on average. Before doubtful measurements were set aside those were 25 of 29, 10 of 15 and, for three hosts, 6%. No formation energy was checked against a measurement. In r²SCAN+rVV10, and mostly in Mo and W dichalcogenides, a cell about twice as large moved formation energies and levels by 0.02 eV on average (under 1% of the mean energy or gap), though a shallow carrier's can move by 0.2. In that functional VASP repeated 49 formation energies to 0.02 eV on average (0.7% of their mean size), and 99 levels to under 0.01 eV (0.3% of the gap). In 59 cases from across this kind, a search with three times the starts found an HSE06 state that was over 0.1 eV lower (4% of a typical gap) at 10 of 195 charges, by up to 0.85 eV, though at none in a Mo or W dichalcogenide.", "definitions": "A defect counts as named while its guests stay near their sites and no other atom leaves its own by most of a bond. Other defects of the same atoms, such as swaps, weren't searched in full. Charge transition levels are thermodynamic, between the lowest shapes and spins found at each charge, and include the weakly screened energy of charging a sheet in vacuum. Of the band gaps, only the screened hybrid's and G₀W₀'s have that energy too, so a level just beyond another method's edge (a negative depth) can be inside a free sheet's gap. The screened hybrid's depths can be a few tenths of an eV too large, as its gap is mostly wider than G₀W₀'s and lacks spin–orbit coupling. A substrate or a dielectric would narrow the gap, and make donors and acceptors shallower. A carrier spreads over the cell if its mean weight on the outer half of the atoms is over 60% of that on all. A charge that is only such a carrier isn't counted, and a method that doesn't hold a charge has no value for its levels. A defect that is positive at mid-gap acts as a donor, and one that is negative as an acceptor, while a neutral one may still be a deep trap. There two charges are given where a level lies within 0.1 eV, and a neutral defect's spread carrier counts as given up. The screening length is 2π times the in-plane polarisability. One-electron levels are Kohn–Sham eigenvalues above that method's valence band, aligned by the far atoms with no charge correction. They're among the ten bands on either side of the last filled one, less those that spread over the cell. Without spin or spin–orbit coupling each holds two electrons. HSE06's solid reservoirs have r²SCAN+rVV10's cells, which are scaled to its own minimum unless they hold layers, chains or molecules. In a limit that is rich in one of the host's elements, the monolayer sets the other's, and no further compound is considered. A method in which the monolayer is unstable against its elements has no such limits. Heights count from the bent sheet, and nearest atoms are in Å from the defect's middle, with z along the normal. Moments are Hirshfeld's. A small v is a vacancy.", "notes": ["The functionals differ over magnetic metals, and HSE06 suits them least, so formation energies from metallic Fe are less sure, though the levels don't rest on that. In HSE06, r²SCAN+rVV10 and rev-vdW-DF2 that metal has 2.9, 2.6 and 2.1 μB, and a cohesion of 3.3, 4.9 and 5.0 eV an atom.", "In HSE06 and r²SCAN+rVV10 neutral Fe_W–H_ad is metastable, since the same atoms are lower as another defect, which is described at the end. No barrier between them was calculated, and no other neutral value is of that form.", "Fe_W–H_ad(+1) has opposed moments in HSE06, which favours them, so it may be a broken-symmetry stand-in for the true spin state. Its largest moment is 2.4 μB there, and 1.6 in r²SCAN+rVV10.", "Fe_W–H_ad(+1) ended with other moments in rev-vdW-DF2 than it started with.", "Fe_W–H_ad(0) is counted, in r²SCAN+rVV10 and the runs that start from it, with a net spin of 1 μB.", "Fe_W–H_ad(0) has another spin within 0.05 eV in HSE06, so its spin is undecided.", "Fe_W–H_ad(0) ended with other moments in rev-vdW-DF2 than it started with.", "Fe_W–H_ad(-1) is counted, in r²SCAN+rVV10 and the runs that start from it, with a net spin of 2 μB.", "In HSE06 the level to the charge +2 lies well inside the valence band, and isn't listed.", "In the screened hybrid the charge -2 is stable over less than 0.15 eV, which is within the method's error."], "host_values": {"lattice_constants_Å": {"HSE06": [3.287], "r²SCAN+rVV10": [3.299], "rev-vdW-DF2": [3.304]}, "bonds_in_HSE06_Å": {"W–Se": [2.52]}, "band_gap_eV": {"HSE06": 2.08, "screened hybrid": 2.58, "r²SCAN+rVV10": 1.7, "rev-vdW-DF2": 1.6, "r²SCAN+rVV10 with spin–orbit coupling": 1.41, "G₀W₀ from r²SCAN, on HSE06's structure": 2.35}, "valence_band_from_the_vacuum_eV": {"HSE06": -5.47, "screened hybrid": -5.77, "r²SCAN+rVV10": -5.34, "rev-vdW-DF2": -5.31, "r²SCAN+rVV10 with spin–orbit coupling": -5.09}, "static_screening_length_in_r²SCAN+rVV10_Å": 44.1, "formation_energy_eV_per_formula_unit": {"HSE06": -1.94, "r²SCAN+rVV10": -1.62, "rev-vdW-DF2": -1.48}}, "formation_energy_when_neutral_eV": {"caution": "Some of these results are doubtful; see the notes after them.", "from bcc Fe, H₂ gas and bcc W": {"HSE06": 3.25, "r²SCAN+rVV10": 3.02, "rev-vdW-DF2": 2.65}, "on the two limits": "They are lower bounds, since a guest's own compounds with the host's elements may form first, which can raise them by several eV.", "W-rich, with Fe from bcc Fe and H from H₂ gas": {"HSE06": 3.25, "r²SCAN+rVV10": 3.02, "rev-vdW-DF2": 2.65}, "Se-rich, with Fe from bcc Fe and H from H₂ gas": {"HSE06": 1.31, "r²SCAN+rVV10": 1.4, "rev-vdW-DF2": 1.17}, "notes_on_the_results": {"caution": ["At the charge 0, r²SCAN+rVV10 has another shape or spin than HSE06, and rev-vdW-DF2 starts from that. At the charge 0 the same atoms were 0.6 eV lower as another defect, in HSE06, which isn't counted."]}}, "energy_to_part_it_into_its_two_neutral_defects_eV": {"HSE06": 1.44, "r²SCAN+rVV10": 1.62, "rev-vdW-DF2": 1.48}, "charge_with_the_Fermi_level_at_mid_gap": {"HSE06": "0", "screened hybrid": "0", "r²SCAN+rVV10": "0", "rev-vdW-DF2": "0"}, "charges_stable_within_the_gap": {"HSE06": [1, 0, -1], "screened hybrid": [1, 0, -1, -2]}, "charge_transition_levels": [{"transition": "(+1/0)", "caution": "Some of these results are doubtful; see the notes after them.", "from_the_vacuum_eV": {"HSE06": -5.08, "screened hybrid": -5.0, "r²SCAN+rVV10": -5.09, "rev-vdW-DF2": -5.0, "r²SCAN+rVV10 with spin–orbit coupling": -5.07}, "above_the_valence_band_eV": {"HSE06": 0.39, "screened hybrid": 0.77, "r²SCAN+rVV10": 0.25, "rev-vdW-DF2": 0.32, "r²SCAN+rVV10 with spin–orbit coupling": 0.02}, "below_the_conduction_band_eV": {"HSE06": 1.68, "screened hybrid": 1.81, "r²SCAN+rVV10": 1.45, "rev-vdW-DF2": 1.28, "r²SCAN+rVV10 with spin–orbit coupling": 1.39}, "notes_on_the_results": {"caution": ["At the charge 0, r²SCAN+rVV10 has another shape or spin than HSE06, and rev-vdW-DF2 starts from that. At the charge +1 the same atoms were 0.4 eV lower as another defect, in r²SCAN+rVV10's rough search, which isn't counted. At the charge 0 the same atoms were 0.6 eV lower as another defect, in HSE06, which isn't counted."]}}, {"transition": "(0/-1)", "caution": "Some of these results are doubtful; see the notes after them.", "from_the_vacuum_eV": {"HSE06": -4.28, "screened hybrid": -4.28, "r²SCAN+rVV10": -4.24, "rev-vdW-DF2": -4.14, "r²SCAN+rVV10 with spin–orbit coupling": -4.22}, "above_the_valence_band_eV": {"HSE06": 1.19, "screened hybrid": 1.48, "r²SCAN+rVV10": 1.11, "rev-vdW-DF2": 1.17, "r²SCAN+rVV10 with spin–orbit coupling": 0.87}, "below_the_conduction_band_eV": {"HSE06": 0.88, "screened hybrid": 1.09, "r²SCAN+rVV10": 0.59, "rev-vdW-DF2": 0.43, "r²SCAN+rVV10 with spin–orbit coupling": 0.54}, "notes_on_the_results": {"caution": ["At the charge 0, r²SCAN+rVV10 has another shape or spin than HSE06, and rev-vdW-DF2 starts from that. At the charge -1, r²SCAN+rVV10 has another shape or spin than HSE06, and rev-vdW-DF2 starts from that. At the charge 0 the same atoms were 0.6 eV lower as another defect, in HSE06, which isn't counted. At the charge -1 the same atoms were 0.3 eV lower as another defect, in r²SCAN+rVV10's rough search, which isn't counted."]}}, {"transition": "(-1/-2)", "caution": "Some of these results are doubtful; see the notes after them.", "from_the_vacuum_eV": {"HSE06": -3.29, "screened hybrid": -3.27, "r²SCAN+rVV10": -3.05, "rev-vdW-DF2": -2.58, "r²SCAN+rVV10 with spin–orbit coupling": -3.05}, "above_the_valence_band_eV": {"HSE06": 2.19, "screened hybrid": 2.5, "r²SCAN+rVV10": 2.29, "rev-vdW-DF2": 2.74, "r²SCAN+rVV10 with spin–orbit coupling": 2.04}, "below_the_conduction_band_eV": {"HSE06": -0.11, "screened hybrid": 0.08, "r²SCAN+rVV10": -0.59, "rev-vdW-DF2": -1.14, "r²SCAN+rVV10 with spin–orbit coupling": -0.63}, "notes_on_the_results": {"caution": ["At the charge -1, r²SCAN+rVV10 has another shape or spin than HSE06, and rev-vdW-DF2 starts from that. At the charge -1 the same atoms were 0.3 eV lower as another defect, in r²SCAN+rVV10's rough search, which isn't counted. At the charge -2 the same atoms were 0.6 eV lower as another defect, in r²SCAN+rVV10's rough search, which isn't counted."]}}], "agreement_of_the_methods": "HSE06, r²SCAN+rVV10 and rev-vdW-DF2 agree on the sign of the formation energy from the elements, and span 0.60 eV, or 18% of the largest. HSE06, screened hybrid, r²SCAN+rVV10 and rev-vdW-DF2 agree on its charge at mid-gap. From the vacuum, the 4 functionals' (+1/0) levels span 0.09 eV, or 4% of HSE06's gap. From the vacuum, the 4 functionals' (0/-1) levels span 0.14 eV, or 7% of HSE06's gap. From the vacuum, the 4 functionals' (-1/-2) levels span 0.71 eV, or 34% of HSE06's gap.", "states": [{"charge": 1, "method": "HSE06", "net_spin_μB": 0, "structure": "One Fe lies 0.19 Å along the normal and 0.35 Å sideways from a site of W, with 5 Se at 2.37 (×2), 2.42 (×2) and 2.47 Å and 4 W at 3.06 (×2) and 3.36 (×2) Å. From it, that site's other neighbours are 1 Se at 3.12 Å. One H lies 1.18 Å beyond the sheet's outer plane of atoms, leaning from its nearest atom, with 1 Se at 1.48 Å. The Fe and the H are 4.61 Å apart.", "largest_moments_μB": ["Fe 2.43", "W -0.34", "W -0.34", "W -0.26", "W -0.26", "W -0.23", "W -0.23"], "Bader_charges_e": ["Fe +0.74", "H -0.08"], "one_electron_levels_in_the_gap_eV": {"HSE06": ["1.01: up, empty, 61% on W, 35% on Se", "1.09: up, empty, 57% on W, 37% on Se, 5% on Fe", "1.22: up, empty, 55% on W, 36% on Se, 9% on Fe", "1.44: up, empty, 65% on Se, 27% on Fe, 8% on W", "1.79: down, empty, 70% on W, 22% on Se, 8% on Fe", "1.95: down, empty, 52% on W, 34% on Se, 13% on Fe"], "r²SCAN+rVV10 with spin–orbit coupling": ["0.42: empty", "0.50: empty", "0.82: empty", "0.98: empty", "1.06: empty", "1.15 (×2): empty"]}, "charge_correction_eV": 0.75, "nearest_atoms": ["Fe 1.48 0.86 -0.18", "H -1.48 -0.86 2.90", "Se -0.56 -0.32 1.87", "Se -0.38 -0.22 -1.38", "Se 1.18 2.65 -1.70", "Se 2.89 -0.30 -1.70", "Se 1.20 2.53 1.55", "Se 2.79 -0.23 1.55", "Se -2.16 -3.18 1.74", "Se -3.83 -0.28 1.74", "W 4.53 0.67 -0.06", "W 2.84 3.59 -0.06", "W -2.19 0.68 0.12", "W -0.51 -2.23 0.12", "W -0.49 3.57 0.00", "W 2.85 -2.21 0.00", "Se -2.10 2.62 1.71", "Se 1.22 -3.13 1.71", "Se 4.49 2.59 -1.71", "W -3.76 -2.17 0.06", "Se 4.47 2.58 1.60"], "next_states_found": [{"higher_by_eV": {"HSE06": 0.2}, "net_spin_μB": 2, "structure": "One Fe lies 0.15 Å along the normal and 0.42 Å sideways from a site of W, with 5 Se at 2.37, 2.40 (×2), 2.43 and 2.50 Å and 4 W at 2.99, 3.03, 3.29 and 3.45 Å. From it, that site's other neighbours are 1 Se at 3.12 Å. One H lies 1.21 Å beyond the sheet's outer plane of atoms, leaning from its nearest atom, with 1 Se at 1.48 Å. The Fe and the H are 4.58 Å apart."}, {"higher_by_eV": {"HSE06": 0.39}, "net_spin_μB": 2, "structure": "One Fe lies 0.14 Å along the normal and 0.40 Å sideways from a site of W, with 5 Se at 2.37, 2.41 (×2), 2.45 and 2.49 Å and 4 W at 3.00, 3.05, 3.29 and 3.45 Å. From it, that site's other neighbours are 1 Se at 3.41 Å. One H lies 1.76 Å along the normal and 0.80 Å sideways from a site of W, with 1 Se at 1.48 Å. The Fe and the H are 2.28 Å apart."}]}, {"charge": 0, "method": "HSE06", "net_spin_μB": 3, "structure": "One Fe lies 0.13 Å along the normal and 0.29 Å sideways from a site of W, with 6 Se at 2.46 (×2), 2.48, 2.50, 2.53 and 2.95 Å and 4 W at 3.09, 3.12, 3.31 and 3.42 Å. One H lies 1.17 Å beyond the sheet's outer plane of atoms, leaning from its nearest atom, with 1 Se at 1.48 Å. The Fe and the H are 4.42 Å apart.", "largest_moments_μB": ["Fe 3.43", "W -0.27", "W -0.25", "W -0.23", "W -0.22", "W 0.14", "Se 0.12"], "Bader_charges_e": ["Fe +0.95", "H -0.07"], "one_electron_levels_in_the_gap_eV": {"HSE06": ["0.16: up, filled, 76% on Se, 12% on Fe, 12% on W", "0.42: up, filled, 59% on W, 38% on Se", "1.12: up, empty, 58% on W, 37% on Se", "1.26: up, empty, 56% on W, 37% on Se, 6% on Fe", "0.17: down, filled, 61% on W, 29% on Se, 10% on Fe", "1.83: down, empty, 55% on W, 26% on Se, 18% on Fe", "1.94: down, empty, 50% on W, 28% on Fe, 22% on Se", "2.05: down, empty, 48% on W, 30% on Se, 19% on Fe"], "r²SCAN+rVV10 with spin–orbit coupling": ["0.08: filled", "0.27: filled", "0.61: empty", "1.01: empty", "1.16: empty", "1.24: empty", "1.33: empty", "1.38: empty"]}, "nearest_atoms": ["Fe 1.39 0.84 -0.12", "H -1.39 -0.84 2.88", "Se -0.51 -0.36 1.79", "Se -0.39 -0.26 -1.42", "Se 2.87 -0.36 -1.69", "Se 1.17 2.71 -1.74", "Se 1.18 2.63 1.62", "Se 2.83 -0.30 1.62", "Se -2.14 -3.20 1.72", "Se -3.81 -0.31 1.72", "W 2.80 3.59 -0.05", "W 4.50 0.59 -0.04", "W -2.17 0.64 0.08", "W -0.46 -2.29 0.10", "W -0.48 3.57 0.00", "W 2.80 -2.26 0.01", "Se -2.10 2.58 1.68", "Se 1.21 -3.20 1.72", "Se 4.44 2.54 -1.67", "Se 4.43 2.54 1.59"], "next_states_found": [{"higher_by_eV": {"HSE06": 0.02}, "net_spin_μB": 1, "structure": "One Fe lies 0.19 Å along the normal and 0.39 Å sideways from a site of W, with 5 Se at 2.37 (×2), 2.41 (×2) and 2.47 Å and 4 W at 3.01, 3.05, 3.30 and 3.45 Å. From it, that site's other neighbours are 1 Se at 3.11 Å. One H lies 1.15 Å beyond the sheet's outer plane of atoms, leaning from its nearest atom, with 1 Se at 1.49 Å. The Fe and the H are 4.59 Å apart. Its moments are opposed (a broken-symmetry state), so this isn't a true gap between multiplets."}, {"higher_by_eV": {"HSE06": 0.2}, "net_spin_μB": 3, "structure": "One Fe lies 0.14 Å along the normal and 0.42 Å sideways from a site of W, with 5 Se at 2.38, 2.40 (×3) and 2.50 Å and 4 W at 3.00 (×2) and 3.38 (×2) Å. From it, that site's other neighbours are 1 Se at 3.07 Å. One H lies 1.18 Å beyond the sheet's outer plane of atoms, leaning from its nearest atom, with 1 Se at 1.48 Å. The Fe and the H are 4.54 Å apart."}]}, {"charge": -1, "method": "HSE06", "net_spin_μB": 4, "structure": "One Fe lies 0.14 Å along the normal and 0.31 Å sideways from a site of W, with 6 Se at 2.47 (×3), 2.52 (×2) and 2.93 Å and 4 W at 3.09 (×2) and 3.38 (×2) Å. One H lies 1.15 Å beyond the sheet's outer plane of atoms, leaning from its nearest atom, with 1 Se at 1.49 Å. The Fe and the H are 4.42 Å apart.", "largest_moments_μB": ["Fe 3.51", "W -0.24", "W -0.24", "W 0.11", "W 0.11", "Se 0.11", "Se 0.11"], "Bader_charges_e": ["Fe +0.99", "H -0.09"], "one_electron_levels_in_the_gap_eV": {"HSE06": ["0.29: up, filled, 75% on Se, 12% on Fe, 12% on W", "0.51: up, filled, 59% on W, 38% on Se", "0.63: up, filled, 56% on W, 39% on Se, 5% on Fe", "1.41: up, empty, 55% on W, 39% on Se, 6% on Fe", "0.25: down, filled, 53% on W, 31% on Se, 15% on Fe", "0.30: down, filled, 62% on W, 29% on Se, 10% on Fe"], "r²SCAN+rVV10 with spin–orbit coupling": ["0.17: filled", "0.22: filled", "0.37: filled", "0.50: filled", "1.17: empty", "1.36: empty", "1.41: empty"]}, "charge_correction_eV": 0.74, "nearest_atoms": ["Fe 1.41 0.81 -0.14", "H -1.41 -0.81 2.85", "Se -0.53 -0.30 1.76", "Se -0.41 -0.23 -1.45", "Se 1.11 2.68 -1.72", "Se 2.88 -0.38 -1.72", "Se 1.14 2.60 1.61", "Se 2.82 -0.32 1.61", "Se -2.17 -3.17 1.72", "Se -3.83 -0.29 1.72", "W 4.48 0.57 -0.04", "W 2.74 3.60 -0.04", "W -0.50 -2.27 0.08", "W -2.21 0.70 0.08", "W -0.57 3.55 0.00", "W 2.79 -2.27 0.00", "Se -2.16 2.61 1.71", "Se 1.18 -3.18 1.71", "Se 4.39 2.54 -1.67", "Se 4.38 2.53 1.58"], "next_states_found": [{"higher_by_eV": {"HSE06": 0.08}, "net_spin_μB": 2, "structure": "One Fe lies 0.19 Å along the normal and 0.43 Å sideways from a site of W, with 5 Se at 2.36 (×2), 2.40 (×2) and 2.47 Å and 4 W at 3.00 (×2) and 3.40 (×2) Å. From it, that site's other neighbours are 1 Se at 3.10 Å. One H lies 1.13 Å beyond the sheet's outer plane of atoms, leaning from its nearest atom, with 1 Se at 1.49 Å. The Fe and the H are 4.59 Å apart."}, {"higher_by_eV": {"HSE06": 0.12}, "net_spin_μB": 4, "structure": "One Fe lies 0.12 Å along the normal and 0.24 Å sideways from a site of W, with 5 Se at 2.46, 2.48 (×2) and 2.55 (×2) Å and 4 W at 3.14 (×2) and 3.37 (×2) Å. From it, that site's other neighbours are 1 Se at 3.10 Å. One H lies 1.78 Å along the normal and 0.63 Å sideways from a site of W, with 1 Se at 1.51 Å. The Fe and the H are 2.10 Å apart."}]}, {"charge": -2, "method": "HSE06", "net_spin_μB": 5, "structure": "One Fe lies 0.13 Å along the normal and 0.27 Å sideways from a site of W, with 6 Se at 2.47 (×2), 2.51 (×3) and 2.90 Å and 4 W at 3.12 (×2) and 3.37 (×2) Å. One H lies 1.14 Å beyond the sheet's outer plane of atoms, leaning from its nearest atom, with 1 Se at 1.49 Å. The Fe and the H are 4.38 Å apart.", "largest_moments_μB": ["Fe 3.63", "Se 0.14", "W 0.14", "Se 0.14", "W 0.14", "Se 0.12", "Se 0.12"], "Bader_charges_e": ["Fe +1.05", "H -0.10"], "one_electron_levels_in_the_gap_eV": {"HSE06": ["0.48: up, filled, 76% on Se, 12% on Fe, 12% on W", "0.69: up, filled, 56% on W, 40% on Se", "0.78: up, filled, 58% on W, 37% on Se, 5% on Fe", "0.91: up, filled, 52% on W, 41% on Se, 6% on Fe", "0.42: down, filled, 50% on W, 33% on Se, 16% on Fe", "0.54: down, filled, 57% on W, 32% on Se, 11% on Fe"], "r²SCAN+rVV10 with spin–orbit coupling": ["0.19: filled", "0.33: filled", "0.47: filled", "0.61 (×2): filled", "0.79: filled"]}, "charge_correction_eV": 2.98, "nearest_atoms": ["Fe 1.40 0.81 -0.13", "H -1.40 -0.81 2.83", "Se -0.53 -0.31 1.73", "Se -0.44 -0.25 -1.47", "Se 1.15 2.68 -1.72", "Se 2.89 -0.35 -1.72", "Se 1.17 2.60 1.61", "Se 2.84 -0.29 1.61", "Se -2.16 -3.17 1.72", "Se -3.83 -0.29 1.72", "W 2.82 3.58 -0.04", "W 4.51 0.65 -0.04", "W -0.51 -2.27 0.07", "W -2.22 0.69 0.07", "W -0.52 3.57 0.00", "W 2.83 -2.24 0.00", "Se 1.19 -3.14 1.69", "Se -2.12 2.61 1.69", "Se 4.45 2.57 -1.68"], "next_states_found": [{"higher_by_eV": {"HSE06": 0.07}, "net_spin_μB": 5, "structure": "One Fe lies 0.12 Å along the normal and 0.18 Å sideways from a site of W, with 5 Se at 2.49 (×3) and 2.55 (×2) Å and 4 W at 3.20 (×2) and 3.35 (×2) Å. From it, that site's other neighbours are 1 Se at 3.04 Å. One H lies 1.76 Å along the normal and 0.63 Å sideways from a site of W, with 1 Se at 1.52 Å. The Fe and the H are 2.05 Å apart."}, {"higher_by_eV": {"HSE06": 0.23}, "net_spin_μB": 3, "structure": "One Fe lies 0.18 Å along the normal and 0.38 Å sideways from a site of W, with 5 Se at 2.37 (×2), 2.40 (×2) and 2.54 Å and 4 W at 3.05 (×2) and 3.39 (×2) Å. From it, that site's other neighbours are 1 Se at 3.06 Å. One H lies 1.12 Å beyond the sheet's outer plane of atoms, leaning from its nearest atom, with 1 Se at 1.49 Å. The Fe and the H are 4.54 Å apart."}]}], "lowest_neutral_shapes_of_the_search": [{"method": "r²SCAN+rVV10, roughly, in the small cell", "above_the_lowest_eV": 0.0, "net_spin_μB": 1, "structure": "One Fe lies 0.19 Å along the normal and 0.38 Å sideways from a site of W, with 5 Se at 2.35 (×2), 2.38, 2.41 and 2.43 Å and 4 W at 2.99, 3.06, 3.27 and 3.46 Å. From it, that site's other neighbours are 1 Se at 3.13 Å. One H lies 1.15 Å beyond the sheet's outer plane of atoms, leaning from its nearest atom, with 1 Se at 1.49 Å. The Fe and the H are 4.62 Å apart."}, {"method": "r²SCAN+rVV10, roughly, in the small cell", "above_the_lowest_eV": 0.26, "net_spin_μB": 1, "structure": "One Fe lies 0.19 Å along the normal and 0.43 Å sideways from a site of W, with 5 Se at 2.35 (×2), 2.39, 2.41 and 2.45 Å and 4 W at 2.96, 3.03, 3.28 and 3.46 Å. From it, that site's other neighbours are 1 Se at 3.44 Å. One H lies 1.60 Å along the normal and 0.80 Å sideways from a site of W, with 1 Se at 1.49 Å. The Fe and the H are 2.20 Å apart."}, {"method": "r²SCAN+rVV10, roughly, in the small cell", "above_the_lowest_eV": 0.33, "net_spin_μB": 3, "structure": "One Fe lies 0.12 Å along the normal and 0.23 Å sideways from a site of W, with 5 Se at 2.43, 2.48 (×2), 2.51 and 2.58 Å and 5 W at 3.12, 3.19, 3.26, 3.44 and 3.50 Å. From it, that site's other neighbours are 1 Se at 3.14 Å. One H lies 1.71 Å along the normal and 0.69 Å sideways from a site of W, with 1 Se at 1.51 Å. The Fe and the H are 2.06 Å apart."}], "the_same_neutral_atoms_as_another_defect": {"lower_by_eV": {"HSE06": 0.63, "r²SCAN+rVV10": 0.38}, "method": "HSE06", "net_spin_μB": 3, "structure": "One Fe lies 0.17 Å sideways from a site of W, with 6 Se at 2.50 (×2) and 2.59 (×4) Å and 6 W at 3.22 (×2), 3.32 (×2) and 3.48 (×2) Å. One H lies in the sheet's middle plane, bridging two atoms, with 2 W at 1.85 Å. The Fe and the H are 2.20 Å apart."}, "run_times": ["r²SCAN+rVV10 single point in our DFT code (48 atoms): 18 s on 4 vCPUs (AMD EPYC).", "r²SCAN+rVV10 rough relaxations of the search, up to eight in turn, in our DFT code, 23 runs (49 atoms): 368 to 2,513 s each on 4 vCPUs (AMD EPYC, Intel Xeon).", "relaxations with a learned potential, and not DFT (49 atoms): 12 s on one shared H100.", "relaxations with the learned potential PET-MAD, and not DFT (49 atoms): 340 s on 16 vCPUs (AMD EPYC).", "r²SCAN+rVV10 single point in our DFT code, 7 runs (108 to 109 atoms): 47 to 295 s each on 16 vCPUs (AMD EPYC, Intel Xeon).", "r²SCAN+rVV10 relaxation in our DFT code, 27 runs (109 atoms): 114 to 663 s each on 16 vCPUs (AMD EPYC, Intel Xeon).", "HSE06 single point in our DFT code (108 atoms): 17 s on one H200.", "HSE06 relaxation in our DFT code, 27 runs (109 atoms): 18 to 66 s each on one H100.", "r²SCAN+rVV10 search for a lower electronic state in our DFT code, 7 runs (109 atoms): 422 to 1,214 s each on 16 vCPUs (AMD EPYC 9755, Intel Xeon).", "HSE06 search for a lower electronic state in our DFT code, 7 runs (109 atoms): 64 to 99 s each on one H100.", "screened hybrid single point in our DFT code (108 atoms): 36 s on one H200.", "screened hybrid single point with a search for a lower electronic state in our DFT code, 5 runs (109 atoms): 141 to 157 s each on one H100.", "rev-vdW-DF2 single point in our DFT code (108 atoms): 42 s on 16 vCPUs (AMD EPYC).", "rev-vdW-DF2 relaxation with a search for a lower electronic state in our DFT code, 5 runs (109 atoms): 223 to 982 s each on 16 vCPUs (AMD EPYC, AMD EPYC 9755, Intel Xeon).", "r²SCAN+rVV10 spin–orbit single point in our DFT code (108 atoms): 15 s on one H200.", "r²SCAN+rVV10 spin–orbit single point with a search for a lower electronic state in our DFT code, 5 runs (109 atoms): 61 to 93 s each on one H100."]}